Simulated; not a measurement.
{"formula": "CeSnBr6", "space_group": "C2/m", "property": "spin–orbit splittings at the band edges", "method": {"name": "r²SCAN with spin–orbit coupling", "program": "dft", "known_error": "In our tests on 11 semiconductors with no atom heavier than tellurium, r²SCAN's split-off energies were typically 5% under the measured ones (in Carrier and Wei, arXiv:cond-mat/0403409), while its gaps are usually too narrow, and its spin splittings have had only one test against measurement (Sakano et al., arXiv:1205.3005)."}, "notes": ["The bands, and so the gap, were made self-consistent with spin–orbit coupling, with no atom moved.", "The crystal has an inversion, which with time reversal keeps every level twofold, so no band's spins are split.", "Coordinates of k are in the reciprocal axes of the conventional cell.", "The remaining notes are on the crystal's structure and ground state.", "r²SCAN leaves the 4f electron of trivalent Ce at the Fermi level, which can make an insulator a metal. A partly filled 4f shell has several states in r²SCAN, and a calculation can end in one that is up to 0.1 eV per atom above the lowest."], "caution": "The crystal's structure or ground state is in some doubt; see the notes after the results.", "structure": {"cell": {"a": 7.108, "b": 11.539, "c": 7.077, "beta": 106.45}, "sites": [["Ce", "2a", 0, 0, 0], ["Sn", "2d", 0, 0.5, 0.5], ["Br", "4i", 0.2538, 0, 0.7659], ["Br", "8j", 0.2352, 0.166, 0.2468]], "relaxed_in": "r²SCAN+rVV10", "starting_structure": "a calculated one from the Alexandria database"}, "values": {"r²SCAN_gap_without_the_coupling_eV": 0.57, "r²SCAN_gap_with_the_coupling_eV": 0.5, "valence_top_at": "zone-boundary point k = (0, 0, 0.5)", "conduction_bottom_at": "Γ", "valence_spin_splitting_meV": 0, "valence_spin_splitting_coefficient_α_eV_Å": 0, "conduction_spin_splitting_meV": 0, "conduction_spin_splitting_coefficient_α_eV_Å": 0}, "ground_state": {"method": "r²SCAN+rVV10", "program": "dft", "energy_above_hull_meV_per_atom": 99, "magnetic_order": "none"}, "notes_on_the_results": {"notes": ["Without the coupling, neither edge is a threefold level that lies clear of the other bands, so no split-off energy is given.", "The remaining notes are on the crystal's structure and ground state.", "At its size, the gap in r²SCAN+rVV10 is typically 20 to 40% too narrow, by our tests, and can be under half the real one.", "Its Ce comes out tetravalent, with no moment, which is doubtful in a compound without N, O, F or Cl: in our tests Ce was trivalent in all 30 such compounds that had a gap and a measured structure, though most of their formulas ask for that. So the real crystal, if it exists, may have moments on Ce, and then a narrower gap or none, whatever the method's usual error."]}, "run_times": {"this_property": ["r²SCAN single point, 2 runs (8 atoms): 11 s (30 k-points) and 22 s (160 k-points) on 4 vCPUs (Intel Xeon).", "r²SCAN single point with band energies (8 atoms, 84 k-points, bands at 151 k-points): 8 s on 16 vCPUs (Intel Xeon).", "r²SCAN single point with band energies (8 atoms, 84 k-points, bands at 25 k-points): 19 s on 4 vCPUs (Intel Xeon).", "r²SCAN+SOC single point with band energies (8 atoms, 63 k-points, with a search for the band edges over many further k-points): 11 s on 16 vCPUs (Intel Xeon).", "Together these used 8.5 vCPU-minutes."]}}